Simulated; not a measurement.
{"guest": "N", "face": "C54-TiSi₂(131)", "about": "N in place of Si, from the face inwards. That bears on whether it gathers at the face of a growing film of TiSi2, or is buried in it. The face was cut from the crystal with a = 4.81, b = 8.27, c = 8.54 Å, with Si and Ti outermost.", "method": "Plane-wave PAW DFT in VASP 6.6.1, with its usual datasets at 450 eV. rev-vdW-DF2 made the structures, from the proposals of the learned potential PET-MAD. RPBE, BEEF-vdW and r²SCAN+rVV10 are single points on those, with all lengths scaled to each one's own lattice. The face is an ideal one, in a small cell with no other defect, and energies are electronic unless they say otherwise. The slab is Ti20Si40, 9.8 Å thick with its lowest 18 atoms held, in a cell of 0.74 nm² by 23.3 Å. Its k-mesh is 3×2 shifted for structures and 4×4 shifted for energies, which are extrapolated from a Gaussian smearing of 0.2 eV, and have a dipole correction. The slab's runs have no spin, and each state was tested for a magnet from one start in rev-vdW-DF2. Against rev-vdW-DF2's, lengths are +0.7% in RPBE, -0.1% in BEEF-vdW, -0.4% in r²SCAN+rVV10. The guest is counted from NH3 less 3/2 H2, in the gas, and the atom that it replaces from solid Si, which needn't be in equilibrium with this compound.", "search": "One Si atom was replaced in each of 4 of its planes. At each site, PET-MAD relaxed 32 starts up to 1.5 Å off the site, and DFT the lowest one or two that stayed within 2.4 Å of it and left the other atoms on theirs. Any structure in which whole planes of the film had slid was set aside, even if lower, since these values are for the unfaulted film. The guest may be lower between the atoms, on top of the face, or where a neighbour has filled the site, none of which is sought here, and nor is any barrier.", "known_errors": ["Our check against measurements, mostly quoted ones, had only lone atoms in pure metals, with no halogen and only two on a lattice site. It added the interstitials' zero-point energies. For the deepest H's energy against the enthalpy of solution in the bulk, in 14 cases (H), rev-vdW-DF2 was off by a mean 0.11 eV (24% of their mean size), and by 21% in the changes between them, which met our mark. The first figure is 42% in RPBE, 52% in BEEF-vdW and 23% in r²SCAN+rVV10. For the face's state against the deepest, beside the enthalpy of segregation, in 15 cases (C, S, Si and H), rev-vdW-DF2 was off by a mean 0.29 eV (23% of their mean size), and by 56% in the changes between them, which missed our mark. The first figure is 25% in RPBE, 25% in BEEF-vdW and 30% in r²SCAN+rVV10. Those on a lattice site were off by 0.70 eV (50%) and 0.75 eV (79%), against measurements that we had marked beforehand as weak.", "In random samples, the differences between a case's states and tops moved by a mean 0.01 eV (1% of their mean size) and at most 0.10 eV, in 174 cases, with two more k-points each way in rev-vdW-DF2. Lone atoms' formation energies then moved by a mean 0.01 eV (1% of their mean size) and at most 0.14 eV, in 171 cases. The Bader charges' grid wasn't tested.", "Our DFT code, a second code with its own datasets, differed on the energies between states and tops by a mean 0.02 eV (1% of their mean size) and at most 0.14 eV, in 122 cases, and in r²SCAN+rVV10 by a mean 0.02 eV (1% of their mean size) and at most 0.15 eV, in 122 cases. It didn't repeat the formation energies.", "On lattice sites, a larger slab moved those differences in rev-vdW-DF2 by a mean 0.11 eV (13% of their mean size) and at most 0.53 eV, in 18 cases, and the formation energies by a mean 0.09 eV (5% of their mean size) and at most 0.59 eV, in 20 cases.", "Between the atoms, a larger slab moved those differences in rev-vdW-DF2 by a mean 0.08 eV (4% of their mean size) and at most 0.37 eV, in 9 cases, and the formation energies by a mean 0.05 eV (4% of their mean size) and at most 0.20 eV, in 9 cases.", "With three times the starts, on the same potential, 1 of 119 states and 1 of 15 tops were new or over 0.05 eV lower."], "sites": [{"site_under_the_outermost_atoms_Å": 0.0, "the_guest_lies": "beside or over the vacancy, rather than in it", "formation_energy_eV": {"rev-vdW-DF2": 0.75, "RPBE": 1.0, "BEEF-vdW": 0.77, "r²SCAN+rVV10": 0.87, "range": "0.25 eV, 29% of their mean size", "signs": "agree"}, "energy_over_that_at_4.6_Å_eV": {"rev-vdW-DF2": -1.79, "RPBE": -1.98, "BEEF-vdW": -2.05, "r²SCAN+rVV10": -1.86, "range": "0.26 eV, 14% of their mean size", "signs": "agree"}, "in_rev-vdW-DF2": {"move_off_the_site_Å": 1.79, "height_over_the_clean_face's_outermost_atoms_Å": 0.78, "nearest_neighbours_Å": {"Ti": [1.82, 1.84]}, "bader_charge_e": -1.18, "largest_move_of_a_film_atom_Å": 0.2, "it_and_its_neighbours_Å": "N 0.00 0.00 0.78; Ti 1.39 -0.89 0.02; Ti -0.47 1.30 -0.43"}}, {"site_under_the_outermost_atoms_Å": 0.5, "the_guest_lies": "in the site", "formation_energy_eV": {"rev-vdW-DF2": 0.91, "RPBE": 1.5, "BEEF-vdW": 1.16, "r²SCAN+rVV10": 1.14, "range": "0.59 eV, 50% of their mean size", "signs": "agree"}, "energy_over_that_at_4.6_Å_eV": {"rev-vdW-DF2": -1.63, "RPBE": -1.48, "BEEF-vdW": -1.66, "r²SCAN+rVV10": -1.6, "range": "0.18 eV, 11% of their mean size", "signs": "agree"}, "in_rev-vdW-DF2": {"move_off_the_site_Å": 0.43, "height_over_the_clean_face's_outermost_atoms_Å": -0.89, "nearest_neighbours_Å": {"Si": [1.93], "Ti": [1.95, 2.09]}, "bader_charge_e": -1.66, "largest_move_of_a_film_atom_Å": 0.94, "it_and_its_neighbours_Å": "N 0.00 0.00 -0.89; Si -0.82 -1.59 -0.16; Ti -0.80 1.64 -0.21; Ti 0.67 -1.41 -2.27"}}, {"site_under_the_outermost_atoms_Å": 2.8, "the_guest_lies": "beside or over the vacancy, rather than in it", "formation_energy_eV": {"rev-vdW-DF2": 2.13, "RPBE": 2.6, "BEEF-vdW": 2.44, "r²SCAN+rVV10": 2.3, "range": "0.47 eV, 20% of their mean size", "signs": "agree"}, "energy_over_that_at_4.6_Å_eV": {"rev-vdW-DF2": -0.42, "RPBE": -0.38, "BEEF-vdW": -0.38, "r²SCAN+rVV10": -0.44, "range": "0.06 eV, 15% of their mean size", "signs": "agree"}, "in_rev-vdW-DF2": {"move_off_the_site_Å": 1.18, "height_over_the_clean_face's_outermost_atoms_Å": -2.9, "nearest_neighbours_Å": {"Si": [1.81], "Ti": [1.96, 2.01, 2.19]}, "bader_charge_e": -1.69, "largest_move_of_a_film_atom_Å": 0.47, "it_and_its_neighbours_Å": "N 0.00 0.00 -2.90; Si -1.78 -0.30 -3.09; Ti -0.23 1.87 -2.34; Ti -0.16 -0.76 -1.05; Ti -0.20 0.37 -5.05"}}, {"site_under_the_outermost_atoms_Å": 4.6, "the_guest_lies": "beside or over the vacancy, rather than in it", "formation_energy_eV": {"rev-vdW-DF2": 2.54, "RPBE": 2.98, "BEEF-vdW": 2.82, "r²SCAN+rVV10": 2.74, "range": "0.44 eV, 16% of their mean size", "signs": "agree"}, "in_rev-vdW-DF2": {"move_off_the_site_Å": 1.16, "height_over_the_clean_face's_outermost_atoms_Å": -4.66, "nearest_neighbours_Å": {"Si": [1.82], "Ti": [1.92, 2.15, 2.27]}, "bader_charge_e": -1.67, "largest_move_of_a_film_atom_Å": 0.27, "it_and_its_neighbours_Å": "N 0.00 0.00 -4.66; Si -1.77 0.41 -4.67; Ti -0.22 -1.84 -5.17; Ti -0.26 -0.31 -2.55; Ti -0.22 0.81 -6.76"}}], "doubts": ["Some of these results are doubtful; see the notes after them."], "notes_on_the_results": {"doubts": ["The state at 0.0 Å isn't the lowest that was found. A structure with one of the film's atoms moved by over 1.5 Å lies 0.18 eV lower, in rev-vdW-DF2 on the structures' mesh, and such structures weren't sought for themselves.", "The state at 0.5 Å isn't the lowest that was found. A structure with one of the film's atoms moved by over 1.5 Å lies 0.40 eV lower, in rev-vdW-DF2 on the structures' mesh, and such structures weren't sought for themselves."]}, "run_times": ["rev-vdW-DF2 single points on a crystal at several volumes in VASP, 2 runs (2 to 6 atoms): 395 to 784 s each on 16 vCPUs (AMD EPYC).", "RPBE single points on a crystal at several volumes in VASP, 2 runs (2 to 6 atoms): 23 to 281 s each on 16 vCPUs (AMD EPYC).", "BEEF-vdW single points on a crystal at several volumes in VASP, 2 runs (2 to 6 atoms): 395 to 917 s each on 16 vCPUs (AMD EPYC).", "r²SCAN+rVV10 single points on a crystal at several volumes in VASP, 2 runs (2 to 6 atoms): 367 to 1,004 s each on 16 vCPUs (AMD EPYC).", "a search with the learned potential PET-MAD, 5 runs (60 atoms): 58 to 90 s each on 16 vCPUs (AMD EPYC).", "rev-vdW-DF2 relaxation of a slab in VASP, with the learned potential PET-MAD choosing the steps, 12 runs (60 atoms): 583 to 1,321 s each on 16 vCPUs (AMD EPYC, Intel Xeon).", "rev-vdW-DF2 single point on a slab in VASP, with Bader's charges by critic2, 6 runs (60 atoms): 597 to 3,109 s each on 16 vCPUs (AMD EPYC, Intel Xeon).", "RPBE, BEEF-vdW and r²SCAN+rVV10 single points on a slab in VASP, 5 runs (60 atoms): 2,307 to 4,308 s each on 16 vCPUs (AMD EPYC).", "rev-vdW-DF2 test for spin in VASP, 5 runs (60 atoms): 1,212 to 4,223 s each on 16 vCPUs (AMD EPYC, Intel Xeon).", "rev-vdW-DF2 relaxation of a molecule, and its single points in four functionals, in VASP, 2 runs (2 to 4 atoms): 132 to 197 s each on 16 vCPUs (AMD EPYC, Intel Xeon)."]}